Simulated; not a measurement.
{"material": "amorphous SiO₂/largely crystalline HfO₂ with an oxide layer of 75% Ga and 25% Ge", "family": "dipole layers between amorphous silica and largely crystalline hafnia", "design": {"dopant": "Ge", "codopant": "Ga", "share": 75}, "added_cations_1e14_per_cm2": {"Ga": 5.44, "Ge": 1.81}, "method": "Learned potentials made this structure. NEP89 quenched the two films, and PET-MAD relaxed them, and then, with every mass set to 25 u, melted the middle of the stack at 5000 K, held it at 3200 K for 4.5 ps, cooled it to 1400 K in 9 ps and then to 100 K, and relaxed it. r²SCAN at 500 eV (PAW, Γ point, dipole correction) then relaxed it for up to 12 steps, towards 0.12 eV/Å. Atoms tagged 0 stayed where the potentials put them, and those tagged 2 moved as one body. The undoped stacks' and crystalline oxides' values were calculated beforehand in the DFT code, with the same PAW files. A threshold shift is the vacuum step of a blank, which is the same stack with a layer of HfO₂, less this stack's.", "check_against_measurements": "This method missed its check: for six elements, differences between mean shifts were 0.32 V off, where 0.25 was allowed and predicting no change gives 0.44. That supports a large change's direction, and not its size. The other quantities are unchecked. No measured shift was compared for Ga. No measured shift was compared for Ge.", "limits": "There is no silicon channel, gate metal or fixed charge, and the layer was put at the interface by hand. The potentials have no explicit long-range electrostatics. PET-MAD's energies favour large dipoles more than r²SCAN's do, so it probably exaggerates differences between layers. The slab's free faces can set its gap. The melt's height is fixed by an assumed volume for each oxide, which the added thickness mostly repeats.", "note": "This is one small glass. Its step scatters from glass to glass by 0.6 to 1.2 V, depending on the layer, so only the mean of many is a prediction. A state's shares are as the DFT code divides it among the atoms, and another division would give other shares.", "zero_of_the_shifts": "The blank only adds HfO₂ to HfO₂, which should shift nothing, yet its vacuum step lies 0.26 ± 0.05 V from that of the stack with no layer, for an unknown cause. So the zero of these shifts is unsure by about that much, and those from the blank were mostly more negative than the measured ones.", "threshold_shift_of_all_cells_V": {"mean": 0.175, "standard_error": 0.072, "cells": 128, "mean_from_the_stack_with_no_layer": 0.44}, "r2SCAN": {"vacuum_step_hafnia_less_silica_eV": -2.381, "slab_gap_eV": 4.326, "highest_filled_state_shares": {"O": 0.95, "Si": 0.02, "Hf": 0.02, "Ge": 0.0, "Ga": 0.01}, "lowest_empty_state_shares": {"O": 0.53, "Si": 0.04, "Hf": 0.05, "Ge": 0.09, "Ga": 0.29}, "threshold_shift_V": 0.437, "largest_force_left_eV_per_angstrom": 0.095, "dopants": {"Ga": {"effective_coordination_number": 3.93, "oxygen_bond_angstrom": 1.85, "share_of_its_oxygens_on_Si": 0.5, "share_of_its_oxygens_on_Hf": 0.45}, "Ge": {"effective_coordination_number": 3.93, "oxygen_bond_angstrom": 1.75, "share_of_its_oxygens_on_Si": 0.5, "share_of_its_oxygens_on_Hf": 0.25}}, "Si_O_Si_bridges": 39, "oxygens_on_one_Si": 18, "O_O_bonds": 0}, "structure_from_the_learned_potentials": {"cell_angstrom": [10.5, 10.5, 29.0], "elements": "O O O O O Si Si O Si Si Si Si O O O O O O Si O O O Si O Si Si O Si Si O O O O O O Si O O O O Si O O O O Si Si Si O O O Si Si Si O O O O O O O Si O O O Si O O Si Si O O Hf Hf O Hf Hf O Hf O O O O O Hf O O O O Hf O O Hf Hf Hf Hf Hf O Hf O O Hf Hf O O O O O O O O Hf O O Hf O Hf O O O O O Hf O O Hf O O O O O Hf O O O O Hf O Hf O O O Hf O O O O Ge Ga Ga Ga O O O O Ga Ga O O O O Ge O O Ga", "tags": "111000101010110100111100010011000101110011101011010100111101110001110000212121122211121111122121111122212111222222222221211111122122211121121222111111111111111111111", "positions_angstrom": [[7.495, 0.654, 9.944], [0.994, 7.934, 9.592], [8.126, 6.34, 15.005], [3.056, 2.138, 5.413], [9.836, 2.84, 7.706], [6.588, 8.017, 8.662], [7.042, 6.678, 16.168], [6.633, 6.939, 7.458], [2.625, 8.194, 9.437], [5.746, 5.693, 6.97], [5.236, 3.612, 13.337], [9.728, 3.36, 6.151], [8.435, 3.191, 14.763], [2.913, 2.204, 10.347], [7.892, 8.933, 8.508], [5.438, 2.861, 9.987], [4.562, 0.267, 6.58], [6.863, 2.815, 7.646], [7.56, 7.503, 11.118], [0.392, 5.759, 11.172], [7.115, 9.134, 11.436], [7.106, 1.008, 12.612], [1.737, 2.535, 6.247], [1.404, 1.349, 7.323], [3.181, 6.99, 6.826], [0.036, 6.638, 9.882], [0.522, 5.616, 8.655], [4.098, 9.515, 7.447], [8.976, 10.162, 14.493], [0.841, 8.617, 12.681], [2.936, 9.624, 8.598], [5.341, 8.984, 8.336], [10.031, 4.957, 6.276], [6.798, 1.977, 17.394], [1.696, 6.51, 6.425], [1.444, 2.146, 11.036], [3.216, 8.103, 10.936], [6.45, 7.165, 10.003], [3.284, 7.019, 8.46], [5.412, 4.876, 8.332], [4.407, 2.064, 10.94], [0.408, 1.94, 9.812], [4.228, 2.76, 12.39], [1.871, 3.975, 7.015], [0.142, 7.354, 15.344], [6.883, 3.196, 6.051], [9.726, 5.992, 15.089], [0.802, 4.978, 12.496], [3.531, 8.483, 6.324], [10.255, 5.21, 13.732], [0.426, 2.668, 5.291], [0.597, 8.682, 16.14], [5.512, 3.273, 8.446], [0.095, 1.511, 8.278], [9.008, 7.146, 10.354], [5.93, 5.569, 16.514], [9.733, 0.421, 13.284], [7.152, 6.866, 12.515], [6.562, 4.777, 5.922], [5.072, 0.565, 11.068], [3.467, 7.61, 14.118], [8.636, 10.143, 9.344], [9.449, 0.382, 8.18], [4.343, 6.039, 6.246], [8.344, 2.953, 5.443], [6.658, 0.199, 11.253], [8.323, 8.835, 13.997], [2.16, 9.064, 16.035], [0.892, 5.282, 7.116], [4.426, 1.811, 6.204], [4.299, 2.592, 7.627], [5.72, 2.302, 5.356], [7.492, 1.714, 23.279], [9.433, 0.127, 18.037], [2.239, 0.57, 23.698], [0.306, 7.932, 19.618], [3.991, 1.72, 23.279], [0.521, 3.779, 18.138], [7.538, 8.161, 19.385], [2.236, 5.824, 23.706], [0.489, 2.974, 21.7], [9.239, 8.264, 23.648], [4.538, 8.84, 17.702], [0.771, 0.837, 18.373], [2.217, 4.941, 17.991], [5.744, 0.57, 23.702], [5.293, 9.516, 13.751], [10.026, 9.904, 15.738], [4.601, 4.85, 14.052], [7.457, 2.807, 19.567], [7.839, 7.06, 17.554], [0.486, 5.499, 21.892], [3.987, 6.974, 23.276], [9.406, 5.26, 18.371], [9.24, 9.631, 22.17], [4.193, 8.877, 15.638], [4.245, 8.0, 19.52], [5.661, 4.038, 20.096], [0.469, 2.545, 19.666], [5.958, 6.848, 19.547], [9.237, 5.822, 23.709], [0.488, 1.717, 23.279], [5.74, 9.635, 22.174], [5.761, 9.39, 19.951], [5.739, 5.826, 23.706], [4.004, 3.792, 18.035], [3.786, 0.939, 18.313], [2.246, 1.516, 20.264], [7.492, 0.249, 21.881], [5.738, 3.012, 23.654], [9.24, 3.008, 23.662], [2.238, 9.638, 22.17], [2.236, 8.265, 23.642], [0.488, 8.225, 21.689], [7.49, 6.971, 23.278], [0.488, 0.252, 21.884], [9.239, 4.381, 22.187], [7.498, 2.972, 21.7], [5.735, 8.266, 23.648], [0.843, 6.306, 18.668], [3.99, 8.226, 21.69], [9.323, 4.019, 20.082], [5.486, 5.187, 18.386], [9.409, 1.752, 16.903], [9.812, 5.159, 16.441], [3.954, 2.588, 19.677], [9.099, 6.831, 19.74], [7.494, 8.221, 21.692], [3.988, 5.498, 21.893], [5.045, 0.181, 16.011], [3.992, 0.252, 21.886], [5.739, 4.386, 22.184], [2.241, 3.011, 23.654], [9.055, 1.531, 19.524], [3.654, 6.3, 18.686], [1.434, 0.749, 11.854], [0.487, 6.973, 23.276], [9.303, 9.374, 19.945], [5.684, 0.237, 18.042], [9.238, 0.565, 23.7], [2.278, 9.018, 19.827], [7.491, 5.498, 21.892], [2.236, 4.384, 22.183], [3.991, 2.974, 21.697], [5.808, 2.454, 14.419], [6.092, 7.845, 15.474], [0.139, 8.775, 17.749], [7.978, 2.17, 16.091], [2.309, 0.171, 18.975], [2.442, 7.735, 12.532], [7.584, 2.698, 13.262], [7.53, 9.745, 18.015], [2.157, 5.796, 12.934], [1.06, 3.417, 12.032], [5.829, 1.558, 19.654], [3.174, 5.787, 14.545], [6.661, 8.195, 13.66], [2.278, 4.033, 20.033], [6.585, 3.946, 12.476], [7.729, 0.582, 15.141], [2.44, 5.43, 16.119], [0.162, 10.068, 12.028], [7.517, 4.4, 18.325], [9.669, 9.843, 10.587], [5.904, 0.619, 14.386]]}, "structure_after_r2SCAN": {"cell_angstrom": [10.5, 10.5, 29.0], "elements": "O O O O O Si Si O Si Si Si Si O O O O O O Si O O O Si O Si Si O Si Si O O O O O O Si O O O O Si O O O O Si Si Si O O O Si Si Si O O O O O O O Si O O O Si O O Si Si O O Hf Hf O Hf Hf O Hf O O O O O Hf O O O O Hf O O Hf Hf Hf Hf Hf O Hf O O Hf Hf O O O O O O O O Hf O O Hf O Hf O O O O O Hf O O Hf O O O O O Hf O O O O Hf O Hf O O O Hf O O O O Ge Ga Ga Ga O O O O Ga Ga O O O O Ge O O Ga", "tags": "111000101010110100111100010011000101110011101011010100111101110001110000212121122211121111122121111122212111222222222221211111122122211121121222111111111111111111111", "positions_angstrom": [[7.69, 0.571, 10.083], [1.105, 7.862, 9.717], [8.62, 5.86, 14.973], [3.056, 2.138, 5.413], [9.836, 2.84, 7.706], [6.588, 8.017, 8.662], [7.482, 6.097, 16.105], [6.633, 6.939, 7.458], [2.705, 8.188, 9.463], [5.746, 5.693, 6.97], [5.538, 3.256, 13.367], [9.728, 3.36, 6.151], [8.811, 2.754, 14.901], [3.134, 1.912, 10.308], [7.892, 8.933, 8.508], [5.543, 2.766, 9.965], [4.562, 0.267, 6.58], [6.863, 2.815, 7.646], [7.678, 7.333, 11.06], [0.537, 5.623, 11.195], [7.348, 8.938, 11.468], [7.414, 0.662, 12.76], [1.737, 2.535, 6.247], [1.404, 1.349, 7.323], [3.181, 6.99, 6.826], [0.151, 6.551, 9.936], [0.522, 5.616, 8.655], [4.098, 9.515, 7.447], [9.397, 9.672, 14.524], [1.11, 8.358, 12.641], [2.936, 9.624, 8.598], [5.341, 8.984, 8.336], [10.031, 4.957, 6.276], [7.398, 1.384, 17.492], [1.696, 6.51, 6.425], [1.652, 1.91, 10.945], [3.408, 8.071, 10.913], [6.5, 7.125, 9.983], [3.284, 7.019, 8.46], [5.412, 4.876, 8.332], [4.615, 1.877, 10.938], [0.526, 1.853, 9.794], [4.448, 2.549, 12.398], [1.871, 3.975, 7.015], [0.685, 6.862, 15.247], [6.883, 3.196, 6.051], [10.211, 5.53, 15.074], [1.109, 4.736, 12.39], [3.531, 8.483, 6.324], [10.663, 4.764, 13.708], [0.426, 2.668, 5.291], [1.107, 8.16, 16.102], [5.512, 3.273, 8.446], [0.095, 1.511, 8.278], [9.111, 7.011, 10.305], [6.542, 4.844, 16.453], [10.049, 0.024, 13.327], [7.358, 6.556, 12.407], [6.562, 4.777, 5.922], [5.322, 0.408, 11.154], [3.799, 7.286, 14.057], [8.745, 10.061, 9.358], [9.449, 0.382, 8.18], [4.343, 6.039, 6.246], [8.344, 2.953, 5.443], [6.888, 0.001, 11.356], [8.696, 8.366, 14.029], [2.651, 8.612, 16.071], [0.892, 5.282, 7.116], [4.426, 1.811, 6.204], [4.299, 2.592, 7.627], [5.72, 2.302, 5.356], [8.178, 0.951, 23.256], [10.052, -0.501, 18.036], [2.925, -0.193, 23.675], [0.958, 7.256, 19.568], [4.677, 0.958, 23.255], [1.236, 3.108, 18.068], [8.173, 7.486, 19.33], [2.922, 5.061, 23.683], [1.175, 2.211, 21.676], [9.925, 7.5, 23.624], [5.113, 8.214, 17.694], [1.423, 0.147, 18.356], [2.931, 4.301, 17.89], [6.43, -0.193, 23.678], [5.698, 9.106, 13.827], [10.5, 9.361, 15.73], [4.968, 4.543, 14.053], [8.118, 2.11, 19.545], [8.19, 6.582, 17.484], [1.173, 4.736, 21.868], [4.673, 6.211, 23.253], [10.162, 4.522, 18.365], [9.926, 8.868, 22.146], [4.669, 8.396, 15.64], [4.9, 7.3, 19.49], [6.345, 3.328, 20.057], [1.177, 1.863, 19.631], [6.602, 6.148, 19.575], [9.923, 5.059, 23.686], [1.174, 0.954, 23.256], [6.426, 8.872, 22.15], [6.415, 8.676, 19.928], [6.425, 5.063, 23.682], [4.681, 3.133, 17.997], [4.428, 0.286, 18.341], [2.909, 0.808, 20.266], [8.178, -0.514, 21.858], [6.424, 2.249, 23.63], [9.926, 2.246, 23.638], [2.924, 8.874, 22.146], [2.922, 7.502, 23.619], [1.174, 7.462, 21.666], [8.176, 6.208, 23.255], [1.174, -0.511, 21.86], [9.925, 3.618, 22.163], [8.184, 2.208, 21.677], [6.421, 7.503, 23.625], [1.564, 5.614, 18.705], [4.676, 7.463, 21.666], [10.039, 3.295, 20.065], [6.199, 4.519, 18.359], [10.02, 1.19, 16.941], [10.378, 4.7, 16.425], [4.613, 1.912, 19.646], [9.748, 6.14, 19.586], [8.18, 7.458, 21.668], [4.674, 4.735, 21.87], [5.596, -0.347, 16.088], [4.678, -0.511, 21.862], [6.425, 3.623, 22.16], [2.927, 2.248, 23.63], [9.73, 0.845, 19.544], [4.351, 5.619, 18.617], [1.604, 0.512, 11.75], [1.173, 6.21, 23.252], [9.954, 8.666, 19.939], [6.322, -0.422, 18.072], [9.924, -0.198, 23.676], [2.929, 8.315, 19.805], [8.177, 4.735, 21.869], [2.922, 3.621, 22.159], [4.677, 2.211, 21.673], [6.063, 2.066, 14.447], [6.438, 7.194, 15.419], [0.674, 8.107, 17.706], [8.568, 1.632, 16.189], [2.96, -0.527, 18.963], [2.737, 7.507, 12.499], [7.89, 2.356, 13.425], [8.174, 9.152, 18.035], [2.475, 5.55, 12.814], [1.366, 3.21, 11.902], [6.488, 0.848, 19.699], [3.498, 5.456, 14.431], [7.025, 7.762, 13.692], [2.949, 3.316, 19.996], [6.922, 3.549, 12.54], [8.19, 0.108, 15.22], [2.952, 4.982, 16.071], [0.394, 9.784, 11.953], [8.237, 3.741, 18.315], [9.839, 9.691, 10.536], [6.323, 0.226, 14.456]]}, "run_times": ["melt and quench of 2 cells with the learned potential PET-MAD, 64 runs (165 atoms): 2,608 to 5,691 s each on 4 vCPUs (AMD EPYC, Intel Xeon).", "r²SCAN relaxation, 128 runs (165 atoms): 103 to 816 s each on 16 vCPUs (AMD EPYC, Intel Xeon).", "HSE06 single point, 4 runs (165 atoms): 396 to 759 s each on 16 vCPUs (AMD EPYC)."]}